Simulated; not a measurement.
{"formula": "Na2Ti2Sb2O", "space_group": "I4/mmm", "property": "surface energy and work function", "of": {"face": "(1 0 3)", "termination": "half a plane of Ti, with Na at 0.14 Å beneath it as cut"}, "method": {"name": "r²SCAN on a slab", "program": "dft", "known_error": "In our r²SCAN tests on four faces of Fe and Ni, work functions were 0.25 to 1.0 eV too low, and Fe's mean surface energy matched measurement; other magnets' are untested."}, "notes": ["The slab was started in the crystal's magnetic order, and no other was tried at the face.", "The surface stress is rough: in our test on one face of a metal, it went from 0.8 to 1.9 N/m with the mesh and the thickness.", "The moments are sizes, for each element's outermost atoms, however deep those lie. Each is within a sphere whose radius is about 0.4 of its atom's shortest bond, so a change in that bond at the face changes the value by that alone.", "The cut leaves half of one plane on each side, and a face that ends in a whole plane can have very different values.", "The slab is bare and stoichiometric. A learned potential (PET-OMat) chose its cut and starting positions, from which r²SCAN relaxed it. A reconstruction may have been missed, and no other thickness was tried.", "The values leave out spin–orbit coupling.", "The remaining notes are on the crystal's structure and ground state.", "r²SCAN can give a metal moments that are too large, or that the real one lacks, and can choose the wrong order."], "caution": "Some of these results are doubtful; see the notes after them.", "structure": {"cell": {"a": 4.168, "c": 16.51}, "sites": [["Na", "4e", 0, 0, 0.181], ["Ti", "4c", 0, 0.5, 0], ["Sb", "4e", 0, 0, 0.3788], ["O", "2a", 0, 0, 0]], "relaxed_in": "r²SCAN", "starting_structure": "a measured one from the Crystallography Open Database", "slab": {"atoms": 56, "thickness_A": 13.3, "surface_cell": {"a": 8.34, "b": 10.56, "gamma": 78.6}}}, "values": {"surface_energy_J_per_m2": 0.81, "work_function_eV": 3.18, "tensile_surface_stress_averaged_over_directions_N_per_m": 0.1, "outer_atoms_move_out_from_slab_middle_A": {"Ti": -0.47}, "moment_within_spheres_of_topmost_atoms_μB": {"Ti": 0.54}, "their_moment_within_spheres_in_the_crystal_μB": {"Ti": 0.53}}, "ground_state": {"method": "r²SCAN", "program": "dft", "energy_above_hull_meV_per_atom": 0, "magnetic_order": "antiferromagnetic"}, "notes_on_the_results": {"notes": ["Those differ slightly, which adds to the error of any difference between the runs, and can by itself fail a check.", "The cut breaks 9.3 Na–Sb (3.10 to 3.11 Å), 9.3 Ti–Sb (2.87 to 2.90 Å), 4.6 Na–O (2.98 to 3.00 Å), 4.6 Ti–Ti (2.90 to 2.99 Å) and 2.3 Ti–O (2.08 Å) bonds per nm², for the two new faces together.", "Another cut of this face gives 0.76 J/m², as the mean of its two sides.", "The remaining notes are on the crystal's structure and ground state.", "In its magnetic order, a distortion shifts atoms by up to 0.03 Å, which is averaged out in the structure that is given.", "The ground state's bands, in r²SCAN, touch or overlap only slightly, and that functional can close a real gap."]}, "run_times": {"this_property": ["The learned potential PET-OMat, first guess at the structure, which DFT may not use (28 atoms): 12 s on 4 vCPUs (AMD EPYC).", "The learned potential PET-OMat, screening and relaxations of candidate slabs, 3 runs (at most 96 atoms): from 42 s (1 face) to 3.0 min (10 faces) on 16 vCPUs (AMD EPYC), summing to 4.7 min.", "r²SCAN relaxation in a fixed cell (56 atoms, 25 k-points, spin-polarised, cell with vacuum, 5 steps): 6 s on one H100 GPU.", "r²SCAN relaxation in a fixed cell, 3 runs (56 atoms, spin-polarised, cell with vacuum): from 13 min (25 k-points, 7 steps) to 22 min (25 k-points, 10 steps) on 16 vCPUs (Intel Xeon), summing to 50 min.", "r²SCAN single point (56 atoms, 49 k-points, spin-polarised, cell with vacuum): 8 s on one H100 GPU.", "r²SCAN single point, 7 runs (spin-polarised): from 95 s (28 atoms, 392 k-points) to 9.6 min (56 atoms, 49 k-points, cell with vacuum) on 16 vCPUs, summing to 40 min.", "r²SCAN relaxation in a fixed cell, with its SCF unconverged (56 atoms, 20 k-points, spin-polarised, cell with vacuum): 1.9 h on 16 vCPUs (Intel Xeon).", "r²SCAN relaxation in a fixed cell (56 atoms, 20 k-points, spin-polarised, cell with vacuum, 9 steps): 3.2 h on 32 vCPUs (Intel Xeon).", "Together these used 159 vCPU-hours and 14 s of an H100.", "These runs were for 5 cuts of its faces together."]}}